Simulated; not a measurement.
{"formula": "Li4PbCu3F12", "space_group": "Im-3", "property": "band gap", "method": {"name": "HSE06, without phonons or spin–orbit coupling, but for the values that name the coupling", "program": "dft", "known_error": "In our tests on 44 magnetic insulators of 3d metals, HSE06 missed the measured gap, mostly an edge of absorption, by 0.7 eV on average, and was usually too wide."}, "notes": ["The least direct gap is taken within one spin.", "Excitations within a partly filled d shell can absorb light far below this gap.", "That is with the moments along c, and is only an estimate, since a magnet's band edges may be other states in the two methods.", "The remaining notes are on the crystal's structure and ground state.", "r²SCAN can choose the wrong magnetic order, or give one to a crystal that really has none."], "caution": "The crystal's structure or ground state is in some doubt; see the notes after the results.", "structure": {"cell": {"a": 7.45}, "sites": [["Li", "8c", 0.25, 0.25, 0.25], ["Pb", "2a", 0, 0, 0], ["Cu", "6b", 0, 0.5, 0.5], ["F", "24g", 0, 0.1741, 0.3135]], "relaxed_in": "r²SCAN", "starting_structure": "a calculated one from the Alexandria database"}, "values": {"band_gap_eV": 4.91, "gap_type": "indirect", "valence_top_at": "H", "conduction_bottom_at": "N", "least_direct_gap_eV": 4.97, "least_direct_gap_at": "H", "band_gap_with_spin_orbit_eV": 4.89, "sizes_of_the_largest_moments_within_atomic_spheres_μB": {"Cu": 0.81}}, "ground_state": {"method": "r²SCAN", "program": "dft", "energy_above_hull_meV_per_atom": 0, "band_gap_eV": 2.18, "band_gap_with_spin_orbit_eV": 2.15, "magnetic_order": "ferromagnetic", "kind_of_order_is_decided_in_this_method": false}, "notes_on_the_results": {"notes": ["Both edges belong to the minority spin.", "The gap with spin–orbit coupling is HSE06's, less the 0.02 eV that the coupling takes from the gap in r²SCAN on this structure.", "The remaining notes are on the crystal's structure and ground state.", "The magnetic order is undecided, since the lowest states are too close to rank with confidence."]}, "run_times": {"this_property": ["HSE06 single point (20 atoms, 32 k-points, spin-polarised): 35 s on 16 vCPUs (Intel Xeon)."]}}